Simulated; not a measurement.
{"fragment": "SiH", "formula": "SiH", "face": "PtSi(011)", "about": "Part of a network of reactions for the thermal atomic layer deposition of PtSi on itself. The slab was cut from the crystal at rev-vdW-DF2's lattice (a = 5.657, b = 3.626, c = 5.967 Å), and is 8.2 Å thick, with its lowest 50% of atoms held and Si outermost. In rev-vdW-DF2 it had the lowest surface energy of 37 endings of 9 low-index faces that aren't polar, each in its smallest cell, at chemical potentials midway between those of the film's equilibria with its two neighbouring solids. In rev-vdW-DF2's tests of this slab with Cl, CO and an adatom, a finer k-mesh than the energies' moved an energy of adsorption by up to 0.02 eV (1.4%), and more held layers by 0.11 eV (9.7%), where the percentages are of those energies' mean size.", "method": "Plane-wave PAW DFT. rev-vdW-DF2 made the structures and vibrations, from starts that learned potentials proposed, and r²SCAN+rVV10, optB88-vdW and RPBE are single points on those structures. optB88-vdW is close kin to rev-vdW-DF2, so their agreement shows little, and RPBE has no dispersion, so it binds large fragments too weakly. A star marks what is adsorbed. Each fragment is alone in its cell on a clean face, where a film that grows is crowded and rough. Energies are electronic, with no zero-point energy unless they say so. The slab is Pt48Si48, with its lowest 48 atoms held, in a cell of 1.58 nm² by 25 Å, with a dipole correction. Its k-mesh is 2×2 shifted for structures and 2×2 shifted for energies, which are extrapolated from a Gaussian smearing of 0.2 eV. Each energy had a search for lower electronic states. rev-vdW-DF2's also tested for a magnet, and the other methods have spin only where it found one. Free molecules and solids were relaxed in rev-vdW-DF2 too, in cells and meshes of their own, and each method has one cutoff for them and the slab. Atoms count as bonded within 1.22 times the sum of their covalent radii plus 0.1 Å, and hollows of different stacking aren't told apart. Wavenumbers are with the slab held still, so by the reduced mass the stretch of a bond to one of its atoms is too low, by up to about half where that atom is much the lighter.", "search": "The learned potential PET-MAD relaxed 32 starts, which were made by docking it at random sites. It then tried 16 changes to the lowest. Another learned potential relaxed 48 more starts. DFT relaxed 5 of the proposed structures.", "known_errors": ["Against 9 binding energies of H, O and small molecules on Ru, Rh and Ir, derived from measurements, the mean absolute error was 0.33 eV (29% of the mean size) in rev-vdW-DF2, 0.49 (43%) in r²SCAN+rVV10, 0.33 (29%) in optB88-vdW and 0.29 (25%) in RPBE. In rev-vdW-DF2, all of them were too strong. RPBE's error is mostly that of NH₃ and two alkanes, which it binds too weakly or not at all. In rev-vdW-DF2, 7 differences between them of over 0.2 eV (0.61 on average) were 25% off, and 100% had the right sign. So rev-vdW-DF2 missed our pass mark (0.2 eV and 25%, with differences under 50% off and 85% right in sign). Trends between faces are barely tested. No measured case had a halogen, a precursor or a large ligand, or was on Mo or a compound.", "A random 75 early fragments were searched again, about three times as hard and from another seed. In rev-vdW-DF2 that found a state over 0.1 eV lower (3% of a mean formation energy) in 6 of them, by at most 0.8 eV. The larger ones among them had had about 50 to 65 starts on PET-MAD, where later ones have 112."], "first_starts_that_became_something_else_on_PET-MAD": {"H* + Si*": 1}, "formation_energy_eV": {"reaction": "SiH4(g) → SiH* + 1.5 H2(g)", "rev-vdW-DF2": -0.28, "r²SCAN+rVV10": -0.24, "optB88-vdW": -0.19, "RPBE": 0.08, "range": "0.36 eV, 182% of their mean size (0.09 eV without RPBE)", "signs": "differ, but only by RPBE's"}, "in_rev-vdW-DF2": {"bonded": "Si to 2 Pt and 1 Si", "bonds_to_the_slab_Å": {"Si1–Si(s)": [2.39], "Si1–Pt(s)": [2.42, 2.46]}, "own_bonds_Å": {"Si1–H2": 1.5}, "bader_charge_e": 0.57, "bader_charges_e": {"Si1": 1.19, "H2": -0.62}, "work_function_eV": {"clean": 5.07, "with_it": 4.95}, "d_band_centre_of_the_bonded_atoms_when_clean_eV": -3.4, "largest_move_of_a_slab_atom_Å": 0.3, "wavenumbers_cm-1": "169 288 291 448 577 2068", "poses_and_their_eV_above_it_on_the_structures_mesh": [["Si to 2 Pt and 1 Si", 0.0], ["Si to 3 Pt and 2 Si", 0.12], ["Si to 1 Pt and 2 Si", 0.18], ["Si to 1 Pt and 2 Si", 0.21], ["Si to 2 Pt and 1 Si", 0.31]], "structure_Å": "Si1 0.00 0.00 0.84; H2 0.29 0.82 2.07; Pt(s) -0.32 1.25 -1.25; Pt(s) 1.67 -0.88 -0.67; Si(s) -2.24 -0.06 0.00"}, "run_times": ["a search for a fragment's poses with the learned potential PET-MAD (98 atoms): 146 s on 16 vCPUs (Intel Xeon).", "relaxations with a learned potential, and not DFT (98 atoms): 6 s on one shared H100.", "rev-vdW-DF2 relaxation of a slab, 6 runs (96 to 98 atoms): 43 to 227 s each on 16 vCPUs (AMD EPYC, Intel Xeon).", "rev-vdW-DF2 single point on a slab, with a search for lower electronic states, 3 runs (96 to 98 atoms): 25 to 308 s each on 16 vCPUs (AMD EPYC).", "r²SCAN+rVV10 single point on a slab, with a search for lower electronic states, 2 runs (96 to 98 atoms): 137 to 165 s each on 16 vCPUs (AMD EPYC).", "optB88-vdW single point on a slab, with a search for lower electronic states, 2 runs (96 to 98 atoms): 42 to 63 s each on 16 vCPUs (AMD EPYC).", "RPBE single point on a slab, with a search for lower electronic states, 2 runs (96 to 98 atoms): 25 s each on 16 vCPUs (AMD EPYC).", "rev-vdW-DF2 force constants of an adsorbate by finite differences in the DFT code (98 atoms): 374 s on 16 vCPUs (AMD EPYC)."]}